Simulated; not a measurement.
{"formula": "Y5Si2Bi2", "space_group": "Cmce", "property": "relaxed structure and formation energy", "method": {"name": "r²SCAN+rVV10", "program": "our DFT code"}, "notes": ["A learned potential took the relaxation's first steps, and DFT finished it. No distortion of lower symmetry was looked for, except any that an order of spins or orbitals brings, so the crystal may be unstable against one.", "The values with spin–orbit coupling rest on a further run, with no atom moved. All the others leave it out. In our tests on six compounds, our DFT code and VASP differed by 0.01 eV per atom on average in the coupling's effect on the formation energy.", "The hull is built from a list of measured and predicted phases of these elements, in the same method. Most of those were relaxed by a learned potential and then loosely by DFT, which in a few left the potential's cell as it was.", "In our tests the cohesive energies of 22 transition metals missed by 0.4 eV per atom on average, and a compound carries its elements' errors in proportion.", "Without spin–orbit coupling, which lowers free atoms of Tl, Pb, Bi and Po, the cohesive energy is too high.", "The states at the Fermi level are averaged over about 0.1 eV.", "A label such as Y1 counts that element's sites, in the structure's order.", "Our list of phases has no other structure of this formula, so none was compared."], "structure": {"cell": {"a": 15.259, "b": 7.919, "c": 7.933}, "sites": [["Y", "4a", 0, 0, 0], ["Y", "16g", 0.1231, 0.1633, 0.3367], ["Si", "8f", 0, 0.1371, 0.6357], ["Bi", "8d", 0.2062, 0, 0]], "relaxed_in": "r²SCAN+rVV10", "before_relaxation": {"source": "a calculated one from the Alexandria database", "space_group": "Cmce", "cell": {"a": 15.408, "b": 7.937, "c": 7.949}, "sites": [["Y", "4a", 0, 0, 0], ["Y", "16g", 0.1223, 0.1644, 0.3355], ["Si", "8f", 0, 0.1357, 0.6343], ["Bi", "8d", 0.2072, 0, 0]]}}, "values": {"formation_energy_eV_per_atom": -0.975, "energy_above_hull_meV_per_atom": 0, "cohesive_energy_eV_per_atom": 5.02, "band_gap_eV": 0.0, "states_at_fermi_level_per_eV_per_atom": 0.59, "unenhanced_sommerfeld_coefficient_mJ_per_K2_per_mol_of_atoms": 1.39, "density_g_per_cm3": 6.37, "volume_Å3_per_atom": 26.63, "magnetic_order": "none", "formation_energy_with_spin_orbit_eV_per_atom": -0.963, "band_gap_with_spin_orbit_eV": 0.0, "states_at_fermi_level_with_spin_orbit_per_eV_per_atom": 0.59, "dimensions_of_bonding": 3, "is_polar": false, "nearest_neighbours_Å": {"Y–Si": 2.93, "Y–Bi": 3.15}, "neighbours": {"Y1": "4 Si (2 at 3.07 and 2 at 3.09 Å), 2 Bi at 3.15 Å and 8 Y at 3.51 Å", "Y2": "3 Si (1 at 2.93, 1 at 3.03 and 1 at 3.04 Å), 3 Bi (1 at 3.18, 1 at 3.22 and 1 at 3.23 Å) and 4 Y (2 at 3.51, 1 at 3.66 and 1 at 3.76 Å)", "Si": "8 Y at 2.93 to 3.09 Å and 1 Si at 3.06 Å", "Bi": "7 Y at 3.15 to 3.23 Å"}, "lowest_mixture_of_other_formulas": [{"formula": "YBi", "space_group": "Fm-3m", "share_of_atoms": 0.444, "formation_energy_eV_per_atom": -1.141, "structure_is_from": "the Materials Project"}, {"formula": "Y5Si3", "space_group": "P6_3/mcm", "share_of_atoms": 0.444, "formation_energy_eV_per_atom": -0.801, "structure_is_from": "the Materials Project"}, {"formula": "YSi", "space_group": "Cmcm", "share_of_atoms": 0.111, "formation_energy_eV_per_atom": -0.925, "structure_is_from": "the Materials Project"}], "energy_above_that_mixture_meV_per_atom": -9}, "notes_on_the_results": {"notes": ["The formation energy is relative to hcp Y (ferromagnetic in r²SCAN+rVV10, unlike the real metal; the moments lower that metal by about 40 meV per Y atom), diamond Si and rhombohedral Bi.", "The relaxed crystal is itself among the listed phases, one from Alexandria.", "No lower state came from starting with parallel or opposed spins."], "on_the_method": {"known_error": "On compounds with a large volume per atom in our tests, it missed measured formation enthalpies by 0.06 eV per atom and volumes by 1.7% on average. Its competing phases and elements may have used any of our builds. Put on one zero, their energies agreed within 0.13 meV per atom in nine of ten, but about one magnetic run in fifty ended in another state."}}, "run_times": {"relaxation_and_ground_state": ["The learned potential PET-MAD, first guess at the structure, which DFT may not use (18 atoms): 11 s on 4 vCPUs (AMD EPYC).", "Our DFT code, r²SCAN+rVV10 single point (18 atoms, 16 k-points, spin-polarised): 24 s on 4 vCPUs (AMD EPYC).", "Our DFT code, r²SCAN+rVV10 single point, 10 runs (18 atoms): from 10 s (90 k-points, light settings) to 23 s (90 k-points, spin-polarised, light settings) on 16 vCPUs (AMD EPYC), summing to 2.9 min.", "Our DFT code, r²SCAN+rVV10 relaxation (18 atoms, 90 k-points, 5 steps): 16 s on 16 vCPUs (AMD EPYC).", "Our DFT code, r²SCAN+rVV10 single point with band energies (18 atoms, 90 k-points, bands at 122 k-points): 22 s on 16 vCPUs (AMD EPYC).", "Our DFT code, r²SCAN+rVV10 single point with density of states (18 atoms, 36 k-points, 288-point k-mesh for the density of states): 14 s on 16 vCPUs (AMD EPYC).", "Our DFT code, r²SCAN+rVV10+SOC single point with density of states (18 atoms, 36 k-points, 288-point k-mesh for the density of states): 44 s on 16 vCPUs (AMD EPYC).", "Together these used 75 vCPU-minutes."]}}